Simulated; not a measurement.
{"formula": "MnV2TeO7", "space_group": "P-1", "property": "infrared spectrum", "method": {"name": "r²SCAN+U (U = 1.7 eV on Mn and 1 eV on V), from the harmonic vibrations at Γ and the Born charges, with those charges from Berry phases, and with the electronic permittivity in HSE06", "program": "dft", "known_error": "In our tests of r²SCAN on 200 measured infrared and Raman lines of 41 crystals, half of the frequencies were within 1.6% and nine in ten within 7%, soft ones worst, but no intensity was compared with a measurement; none of those tests was on a magnet."}, "notes": ["In our tests HSE06's electronic permittivity was 5% below the measured one in MnO, and 7 to 25% below PBEsol+U's in four oxides.", "By symmetry, the optical modes are 33Ag, seen in Raman spectra alone; and 30Au, seen in infrared spectra alone.", "Only a few kinds of bond are examined in naming a mode's motion, so it may also stretch others.", "The lines are at their harmonic, transverse frequencies. Stability away from Γ wasn't calculated. Intensities are areas, averaged over directions and for a mole of the formula as it's written. A relative one has the largest as 100, and is null where symmetry forbids the line. Only the main shares of the kinetic energy are given.", "The values leave out spin–orbit coupling.", "The remaining notes are on the crystal's structure and ground state.", "In our tests on oxides, the gap in r²SCAN with a U missed measured ones by 0.5 eV on average, and was about as often too wide as too narrow.", "r²SCAN+U can choose the wrong magnetic order, or give one to a crystal that really has none."], "structure": {"cell": {"a": 6.71, "b": 6.906, "c": 7.843, "alpha": 94.22, "beta": 113.66, "gamma": 114.83}, "sites": [["Mn", "2i", 0.0573, 0.4322, 0.3213], ["V", "2i", 0.0081, 0.0671, 0.8268], ["V", "2i", 0.4737, 0.6129, 0.8306], ["Te", "2i", 0.4452, 0.8088, 0.2143], ["O", "2i", 0.0529, 0.1317, 0.3474], ["O", "2i", 0.1542, 0.7568, 0.2463], ["O", "2i", 0.2345, 0.0911, 0.0852], ["O", "2i", 0.2509, 0.595, 0.6173], ["O", "2i", 0.2888, 0.7251, 0.9417], ["O", "2i", 0.3224, 0.3181, 0.8667], ["O", "2i", 0.3538, 0.5147, 0.2457]], "relaxed_in": "r²SCAN+U (U = 1.7 eV on Mn and 1 eV on V)", "starting_structure": "a measured one from the Crystallography Open Database"}, "values": {"infrared_active_lines": 30, "strongest_line_cm-1": 523, "its_intensity_km_per_mol": 2187, "total_intensity_km_per_mol": 8646, "highest_polar_longitudinal_frequency_cm-1": 941, "lines": [{"frequency_cm-1": 82, "symmetry": "Ag", "relative_intensity": null, "raman_active": true, "kinetic_energy": "Te 74%"}, {"frequency_cm-1": 94, "symmetry": "Ag", "relative_intensity": null, "raman_active": true, "kinetic_energy": "Te 51%, Mn 25%, O 20%"}, {"frequency_cm-1": 111, "symmetry": "Ag", "relative_intensity": null, "raman_active": true, "kinetic_energy": "Te 54%, O 29%"}, {"frequency_cm-1": 115, "symmetry": "Au", "relative_intensity": 1, "raman_active": false, "kinetic_energy": "Te 36%, O 26%, Mn 25%"}, {"frequency_cm-1": 133, "symmetry": "Ag", "relative_intensity": null, "raman_active": true, "kinetic_energy": "Mn 48%, O 28%, Te 15%"}, {"frequency_cm-1": 142, "symmetry": "Au", "relative_intensity": 0, "raman_active": false, "kinetic_energy": "Te 33%, O 30%, Mn 23%"}, {"frequency_cm-1": 149, "symmetry": "Ag", "relative_intensity": null, "raman_active": true, "kinetic_energy": "O 38%, Mn 37%, V 16%"}, {"frequency_cm-1": 152, "symmetry": "Au", "relative_intensity": 3, "raman_active": false, "kinetic_energy": "V 35%, O 29%, Te 19%"}, {"frequency_cm-1": 164, "symmetry": "Ag", "relative_intensity": null, "raman_active": true, "kinetic_energy": "O 57%, Mn 16%"}, {"frequency_cm-1": 168, "symmetry": "Au", "relative_intensity": 2, "raman_active": false, "kinetic_energy": "O 47%, Mn 25%, V 19%"}, {"frequency_cm-1": 176, "symmetry": "Au", "relative_intensity": 0, "raman_active": false, "kinetic_energy": "O 71%, Mn 20%"}, {"frequency_cm-1": 185, "symmetry": "Au", "relative_intensity": 6, "raman_active": false, "kinetic_energy": "O 57%, Mn 16%"}, {"frequency_cm-1": 191, "symmetry": "Ag", "relative_intensity": null, "raman_active": true, "kinetic_energy": "Mn 43%, O 33%"}, {"frequency_cm-1": 199, "symmetry": "Ag", "relative_intensity": null, "raman_active": true, "kinetic_energy": "O 76%"}, {"frequency_cm-1": 201, "symmetry": "Au", "relative_intensity": 2, "raman_active": false, "kinetic_energy": "Mn 37%, Te 29%, O 21%"}, {"frequency_cm-1": 211, "symmetry": "Au", "relative_intensity": 5, "raman_active": false, "kinetic_energy": "O 62%, Mn 26%"}, {"frequency_cm-1": 211, "symmetry": "Ag", "relative_intensity": null, "raman_active": true, "kinetic_energy": "O 69%, V 20%"}, {"frequency_cm-1": 215, "symmetry": "Au", "relative_intensity": 0, "raman_active": false, "kinetic_energy": "O 69%, V 27%"}, {"frequency_cm-1": 222, "symmetry": "Ag", "relative_intensity": null, "raman_active": true, "kinetic_energy": "O 51%, Mn 26%, V 21%"}, {"frequency_cm-1": 225, "symmetry": "Ag", "relative_intensity": null, "raman_active": true, "kinetic_energy": "O 60%, V 24%"}, {"frequency_cm-1": 242, "symmetry": "Au", "relative_intensity": 2, "raman_active": false, "kinetic_energy": "O 71%"}, {"frequency_cm-1": 255, "symmetry": "Au", "relative_intensity": 14, "raman_active": false, "kinetic_energy": "O 52%, V 22%"}, {"frequency_cm-1": 262, "symmetry": "Ag", "relative_intensity": null, "raman_active": true, "kinetic_energy": "V 60%, O 30%"}, {"frequency_cm-1": 277, "symmetry": "Ag", "relative_intensity": null, "raman_active": true, "kinetic_energy": "O 57%, V 27%"}, {"frequency_cm-1": 282, "symmetry": "Ag", "relative_intensity": null, "raman_active": true, "kinetic_energy": "O 67%, V 22%"}, {"frequency_cm-1": 285, "symmetry": "Au", "relative_intensity": 8, "raman_active": false, "kinetic_energy": "O 82%"}, {"frequency_cm-1": 292, "symmetry": "Au", "relative_intensity": 6, "raman_active": false, "kinetic_energy": "O 67%, V 19%"}, {"frequency_cm-1": 310, "symmetry": "Ag", "relative_intensity": null, "raman_active": true, "kinetic_energy": "O 76%"}, {"frequency_cm-1": 319, "symmetry": "Ag", "relative_intensity": null, "raman_active": true, "kinetic_energy": "V 48%, O 42%"}, {"frequency_cm-1": 322, "symmetry": "Au", "relative_intensity": 0, "raman_active": false, "kinetic_energy": "O 65%, V 25%"}, {"frequency_cm-1": 328, "symmetry": "Ag", "relative_intensity": null, "raman_active": true, "kinetic_energy": "O 60%, V 20%"}, {"frequency_cm-1": 341, "symmetry": "Au", "relative_intensity": 8, "raman_active": false, "kinetic_energy": "O 78%"}, {"frequency_cm-1": 350, "symmetry": "Ag", "relative_intensity": null, "raman_active": true, "kinetic_energy": "O 72%, V 22%"}, {"frequency_cm-1": 352, "symmetry": "Au", "relative_intensity": 0, "raman_active": false, "kinetic_energy": "O 67%, V 31%"}, {"frequency_cm-1": 359, "symmetry": "Ag", "relative_intensity": null, "raman_active": true, "kinetic_energy": "O 88%"}, {"frequency_cm-1": 364, "symmetry": "Ag", "relative_intensity": null, "raman_active": true, "kinetic_energy": "O 51%, V 46%"}, {"frequency_cm-1": 364, "symmetry": "Au", "relative_intensity": 12, "raman_active": false, "kinetic_energy": "O 81%"}, {"frequency_cm-1": 395, "symmetry": "Au", "relative_intensity": 18, "raman_active": false, "kinetic_energy": "O 53%, V 39%"}, {"frequency_cm-1": 404, "symmetry": "Ag", "relative_intensity": null, "raman_active": true, "kinetic_energy": "O 63%, V 32%"}, {"frequency_cm-1": 413, "symmetry": "Ag", "relative_intensity": null, "raman_active": true, "kinetic_energy": "O 57%, V 38%"}, {"frequency_cm-1": 452, "symmetry": "Ag", "relative_intensity": null, "raman_active": true, "kinetic_energy": "O 89%"}, {"frequency_cm-1": 453, "symmetry": "Au", "relative_intensity": 14, "raman_active": false, "kinetic_energy": "O 51%, V 46%"}, {"frequency_cm-1": 470, "symmetry": "Au", "relative_intensity": 4, "raman_active": false, "kinetic_energy": "O 87%"}, {"frequency_cm-1": 475, "symmetry": "Au", "relative_intensity": 23, "raman_active": false, "kinetic_energy": "O 80%, V 19%", "motion": "stretches V–O"}, {"frequency_cm-1": 477, "symmetry": "Ag", "relative_intensity": null, "raman_active": true, "kinetic_energy": "O 85%"}, {"frequency_cm-1": 523, "symmetry": "Au", "relative_intensity": 100, "raman_active": false, "kinetic_energy": "O 77%, V 21%", "motion": "stretches V–O"}, {"frequency_cm-1": 537, "symmetry": "Ag", "relative_intensity": null, "raman_active": true, "kinetic_energy": "O 82%, V 16%", "motion": "stretches V–O"}, {"frequency_cm-1": 562, "symmetry": "Ag", "relative_intensity": null, "raman_active": true, "kinetic_energy": "O 86%"}, {"frequency_cm-1": 562, "symmetry": "Au", "relative_intensity": 15, "raman_active": false, "kinetic_energy": "O 89%", "motion": "stretches V–O"}, {"frequency_cm-1": 575, "symmetry": "Au", "relative_intensity": 30, "raman_active": false, "kinetic_energy": "O 75%, V 24%", "motion": "stretches V–O"}, {"frequency_cm-1": 608, "symmetry": "Ag", "relative_intensity": null, "raman_active": true, "kinetic_energy": "O 91%", "motion": "stretches V–O"}, {"frequency_cm-1": 617, "symmetry": "Au", "relative_intensity": 21, "raman_active": false, "kinetic_energy": "O 92%"}, {"frequency_cm-1": 636, "symmetry": "Ag", "relative_intensity": null, "raman_active": true, "kinetic_energy": "O 94%", "motion": "stretches V–O"}, {"frequency_cm-1": 658, "symmetry": "Ag", "relative_intensity": null, "raman_active": true, "kinetic_energy": "O 96%", "motion": "stretches V–O"}, {"frequency_cm-1": 681, "symmetry": "Au", "relative_intensity": 9, "raman_active": false, "kinetic_energy": "O 92%", "motion": "stretches V–O"}, {"frequency_cm-1": 685, "symmetry": "Ag", "relative_intensity": null, "raman_active": true, "kinetic_energy": "O 93%", "motion": "stretches V–O"}, {"frequency_cm-1": 688, "symmetry": "Au", "relative_intensity": 8, "raman_active": false, "kinetic_energy": "O 95%", "motion": "stretches V–O"}, {"frequency_cm-1": 748, "symmetry": "Ag", "relative_intensity": null, "raman_active": true, "kinetic_energy": "O 92%"}, {"frequency_cm-1": 750, "symmetry": "Au", "relative_intensity": 27, "raman_active": false, "kinetic_energy": "O 91%"}, {"frequency_cm-1": 795, "symmetry": "Au", "relative_intensity": 23, "raman_active": false, "kinetic_energy": "O 81%, V 18%", "motion": "stretches V–O"}, {"frequency_cm-1": 840, "symmetry": "Ag", "relative_intensity": null, "raman_active": true, "kinetic_energy": "O 80%, V 20%", "motion": "stretches V–O"}, {"frequency_cm-1": 898, "symmetry": "Au", "relative_intensity": 31, "raman_active": false, "kinetic_energy": "O 75%, V 25%", "motion": "stretches V–O"}, {"frequency_cm-1": 915, "symmetry": "Ag", "relative_intensity": null, "raman_active": true, "kinetic_energy": "O 75%, V 25%", "motion": "stretches V–O"}]}, "ground_state": {"method": "r²SCAN+U", "program": "dft", "energy_above_hull_meV_per_atom": 0, "magnetic_order": "ferromagnetic"}, "notes_on_the_results": {"notes": ["The Born charges, as means over directions and each element's atoms, are 2.52 for Mn, 3.79 for V, 3.65 for Te and −1.96 for O. A line's dipole needn't follow from the mean Born charges, since their principal values run from 2.85 to 4.57 for V, from 2.04 to 5.41 for Te and from −3.77 to −0.65 for O."]}, "run_times": {"this_property": ["r²SCAN+U finite-difference Γ-point phonons with their ground state (22 atoms, 80 k-points, spin-polarised): 39 min on 16 vCPUs (Intel Xeon).", "r²SCAN+U single point with Berry-phase polarisation, 67 runs (22 atoms, 180 k-points, spin-polarised): 40 s to 3.1 min each on 16 vCPUs, summing to 1.7 h.", "HSE06 single point (22 atoms, 36 k-points, spin-polarised): 12 min on 16 vCPUs (Intel Xeon).", "HSE06 DFPT permittivity and Born charges with their ground state (22 atoms, 36 k-points, further k-points of its own for the field's response, spin-polarised): 20 min on 32 vCPUs (Intel Xeon).", "Together these used 52 vCPU-hours."]}}